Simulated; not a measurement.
{"formula": "Tm2Au", "space_group": "Pnma", "property": "Mössbauer parameters", "of": {"nucleus": "197Au"}, "method": {"name": "r²SCAN", "program": "our DFT code", "known_error": "Those of linear gold(I) were 11 to 38% too small, and those of square-planar gold(III) up to 1.9 mm/s off, most of all where the measured one is near zero."}, "notes": ["Spin–orbit coupling is left out, which can move the gradients at and beside Au. In our tests it moved some heavy elements' by next to nothing, and Bi's in Bi₂Se₃ by over half.", "Where the asymmetry is near 1, the signs and Vzz's axis say little.", "The line was fitted to shifts from −1.47 to +2.45 mm/s, so one outside that range may be further off.", "The remaining notes are on the crystal's structure and ground state.", "Tm is calculated as trivalent, with its 4f electrons held in the core, so their moment and levels are left out. Its PAW file is pslibrary's, regenerated with an added f projector that was set by agreement with VASP.", "The ground state's values with spin–orbit coupling are our DFT code's without it, plus the changes that VASP finds in r²SCAN, since our DFT code can't add it with our PAW files that hold 4f electrons in the core."], "structure": {"cell": {"a": 6.98, "b": 4.869, "c": 8.729}, "sites": [["Tm", "4c", 0.0129, 0.25, 0.1753], ["Tm", "4c", 0.1473, 0.25, 0.5811], ["Au", "4c", 0.243, 0.25, 0.9026]], "relaxed_in": "r²SCAN", "starting_structure": "a calculated one from the Materials Project"}, "values": {"sites": {"Au": {"isomer_shift_mm_per_s": null, "quadrupole_splitting_mm_per_s": 2.3, "Vzz_1e21_V_per_m2": 18.8, "asymmetry": 0.99}}}, "ground_state": {"method": "r²SCAN", "program": "our DFT code", "energy_above_hull_meV_per_atom": null, "magnetic_order_without_4f_moments": "none"}, "notes_on_the_results": {"notes": ["The parameters are for atoms at rest. Velocities are for the γ ray of 77.3 keV. The splitting has the sign of eQVzz, for the ground level's tabulated quadrupole moment Q of +547 mb (Stone, IAEA, INDC(NDS)-0833, 2021).", "At Au the isomer shift comes out as +6.58 mm/s.", "At Au the asymmetry is so near 1 that the quadrupole splitting and Vzz have no sign.", "By Löwdin's projections in our DFT code, Au's d orbitals hold 9.46 electrons, and dxy + dx²−y² − (dxz + dyz)/2 − dz² is +0.01, with z along the axis of Vzz. These counts move charge from anions to cations, so they compare only between sites with like neighbours, and to about 0.03 electron. A positive imbalance makes Vzz more positive, but uneven p orbitals, which aren't counted, often outweigh it.", "The isomer shift is against a source in Pt, from the density at the nucleus by a straight line that is fitted to the measured shifts of 12 sites. It misses those by nearly a fifth of their range, so the shift isn't given as a value. Any hyperfine field from the 4f moments of Tm is left out.", "The remaining notes are on the crystal's structure and ground state.", "We don't give the energy above the hull, which is in doubt."]}, "run_times": {"this_property": ["Our DFT code, r²SCAN single point with electric field gradients (12 atoms, 660 k-points): 76 s on 4 vCPUs (Intel Xeon).", "Our DFT code, r²SCAN single point with electric field gradients on a coarser k-mesh as a check (12 atoms, 280 k-points): 45 s on 4 vCPUs (Intel Xeon).", "Our DFT code, r²SCAN single point (12 atoms, 280 k-points): 43 s on 4 vCPUs (AMD EPYC).", "Together these used 11 vCPU-minutes."]}}